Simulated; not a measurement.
{"material": "amorphous SiO₂/largely crystalline HfO₂ with an oxide layer of 50% Ta and 50% W, at 3.6×10¹⁴ cations/cm²", "family": "thinner and thicker dipole layers between amorphous silica and largely crystalline hafnia", "design": {"dopant": "W", "codopant": "Ta", "share": 50, "cations": 4}, "added_cations_1e14_per_cm2": {"Ta": 1.81, "W": 1.81}, "method": "Learned potentials made this structure. NEP89 quenched the two films, and PET-MAD relaxed them, and then, with every mass set to 25 u, melted the middle of the stack at 5000 K, held it at 3200 K for 4.5 ps, cooled it to 1400 K in 9 ps and then to 100 K, and relaxed it. r²SCAN at 500 eV (PAW, Γ point, dipole correction) then relaxed it for up to 12 steps, towards 0.12 eV/Å. Atoms tagged 0 stayed where the potentials put them, and those tagged 2 moved as one body. The undoped stacks' and crystalline oxides' values were calculated beforehand in the DFT code, with the same PAW files. A threshold shift is the vacuum step of a blank, which is the same stack with a layer of HfO₂, less this stack's. The blank's layer has as many cations as this one. What HSE06 adds to the blank is taken from a blank with eight. No cell was tested for whether bonds still join the silica to the hafnia.", "check_against_measurements": "At this dose the method failed its check. With La, Al and Y, mean shifts from the blank were 0.165 V off, where predicting no shift gives 0.166, though the three came out in the measured order. From the stack with no layer, which wasn't the check's zero, they were 0.05 V off. The measured values were interpolated or scaled from other doses, and the other elements and quantities are unchecked at this one. Measured with Ta alone, in other stacks: about +0.1 V from a cap of unknown dose (Sato et al., VLSI Symposium 2008). No measured shift was compared for W.", "limits": "There is no silicon channel, gate metal or fixed charge, and the layer was put at the interface by hand. The potentials have no explicit long-range electrostatics. PET-MAD's energies favour large dipoles more than r²SCAN's do, so it probably exaggerates differences between layers. The slab's free faces can set its gap. The melt's height is fixed by an assumed volume for each oxide, which the added thickness mostly repeats.", "note": "This is one small glass. Its step scatters from glass to glass by 0.6 to 1.2 V, depending on the layer, so only the mean of many is a prediction. A state's shares are as the DFT code divides it among the atoms, and another division would give other shares.", "zero_of_the_shifts": "The blank only adds HfO₂ to HfO₂, which should shift nothing, yet its vacuum step lies 0.21 ± 0.05 V from that of the stack with no layer, for an unknown cause. So the zero of these shifts is unsure by about that much, and those from the blank were mostly more negative than the measured ones. This layer's mean shift is negative from the blank and positive from the stack with no layer, so the calculation doesn't show which way it moves a threshold.", "threshold_shift_of_all_cells_V": {"mean": -0.165, "standard_error": 0.078, "cells": 126, "mean_from_the_stack_with_no_layer": 0.047}, "r2SCAN": {"vacuum_step_hafnia_less_silica_eV": -1.463, "slab_gap_eV": 3.631, "highest_filled_state_shares": {"Si": 0.0, "O": 0.95, "Hf": 0.04, "W": 0.0, "Ta": 0.0}, "lowest_empty_state_shares": {"Si": 0.0, "O": 0.37, "Hf": 0.07, "W": 0.55, "Ta": 0.0}, "threshold_shift_V": -0.496, "largest_force_left_eV_per_angstrom": 0.093, "dopants": {"Ta": {"effective_coordination_number": 4.6, "oxygen_bond_angstrom": 1.922, "share_of_its_oxygens_on_Si": 0.1, "share_of_its_oxygens_on_Hf": 0.9}, "W": {"effective_coordination_number": 4.66, "oxygen_bond_angstrom": 1.857, "share_of_its_oxygens_on_Si": 0.09, "share_of_its_oxygens_on_Hf": 0.91}}, "Si_O_Si_bridges": 46, "oxygens_on_one_Si": 4, "O_O_bonds": 0}, "structure_from_the_learned_potentials": {"cell_angstrom": [10.5, 10.5, 28.0], "elements": "Si Si Si O Si O Si O O O O Si Si Si Si O O Si O Si Si O O Si O Si O O Si O O Si O Si O Si Si O Si Si Si O O O O O O O O Si O O O O Si O O O O O O O O O O O O O O O O O O Hf Hf O O O O O O O O O Hf O O O O O O O O Hf O O O Hf O Hf O O Hf O Hf Hf Hf O O O Hf O O Hf Hf O O Hf O O Hf Hf O O O Hf Hf O O Hf Hf O Hf O O O O Hf Hf O O Hf O O O O O O O O W O O Ta W O O Ta O", "tags": "101111000111011101011101101001101000010001110000010101001001000001010111211112112111222122212111221211221122222222112222112121111211212112121221111111111111111", "positions_angstrom": [[2.849, 6.774, 11.286], [4.583, 10.281, 5.988], [5.557, 6.003, 10.921], [10.162, 9.958, 11.754], [6.469, 9.777, 12.24], [8.329, 3.83, 9.951], [7.96, 3.932, 8.374], [3.571, 0.845, 5.231], [2.392, 4.998, 7.493], [7.355, 1.515, 18.909], [5.799, 6.791, 9.532], [8.091, 7.193, 11.665], [2.43, 1.911, 5.747], [1.116, 9.368, 11.218], [4.266, 3.139, 10.302], [3.177, 0.54, 9.686], [4.439, 0.126, 7.591], [1.686, 4.057, 11.689], [9.932, 1.533, 7.247], [9.292, 3.528, 11.199], [9.058, 0.55, 11.206], [4.417, 6.831, 11.738], [4.771, 2.489, 8.769], [3.712, 0.469, 11.227], [5.144, 4.44, 10.656], [3.667, 1.329, 8.393], [3.003, 6.533, 9.679], [2.744, 3.464, 5.319], [8.448, 7.494, 6.545], [7.574, 0.444, 11.866], [8.962, 7.036, 13.008], [3.612, 7.319, 6.276], [2.226, 5.523, 12.084], [7.721, 10.218, 5.807], [0.664, 5.128, 5.627], [2.115, 6.365, 8.324], [6.062, 6.389, 8.014], [9.638, 2.008, 11.583], [2.249, 4.91, 5.868], [8.604, 1.15, 8.1], [9.87, 1.815, 5.643], [0.194, 4.279, 11.058], [0.602, 8.891, 9.707], [9.097, 7.192, 10.388], [9.361, 3.34, 5.306], [0.924, 1.578, 5.178], [7.606, 2.42, 7.916], [9.434, 7.773, 7.823], [8.337, 8.736, 5.505], [10.166, 7.607, 9.24], [4.711, 6.505, 7.154], [4.38, 1.956, 11.439], [7.852, 10.403, 7.42], [4.96, 9.999, 11.618], [9.651, 4.77, 6.049], [9.295, 4.494, 7.622], [0.631, 6.347, 8.948], [6.132, 10.405, 5.462], [3.072, 6.178, 5.219], [2.046, 1.744, 18.897], [4.128, 8.732, 5.689], [7.008, 7.414, 7.239], [8.808, 6.131, 5.715], [6.715, 4.896, 8.004], [2.352, 7.602, 7.285], [6.384, 9.561, 13.827], [8.712, 0.802, 5.064], [1.882, 8.006, 11.71], [2.51, 1.845, 7.375], [8.951, 0.632, 9.588], [6.989, 5.991, 11.662], [8.388, 4.0, 12.494], [8.62, 1.681, 22.863], [8.667, 7.1, 18.713], [7.114, 9.337, 15.632], [9.526, 6.545, 16.873], [6.76, 0.685, 16.22], [8.59, 3.432, 20.909], [1.879, 10.208, 17.439], [4.625, 1.747, 19.295], [0.936, 8.667, 22.936], [6.445, 7.605, 16.269], [3.0, 8.814, 15.138], [4.181, 6.442, 17.172], [4.745, 5.169, 21.393], [8.624, 8.673, 22.872], [8.588, 10.42, 20.917], [8.902, 8.63, 15.231], [5.865, 3.422, 21.096], [3.375, 1.673, 22.875], [8.593, 6.931, 20.907], [1.792, 4.936, 15.784], [0.62, 6.925, 21.107], [3.308, 3.328, 18.722], [7.588, 5.426, 15.012], [7.313, 5.573, 18.703], [3.376, 8.664, 22.863], [7.334, 6.922, 22.489], [9.297, 0.194, 17.246], [10.0, 5.177, 21.394], [4.01, 8.683, 19.195], [4.299, 0.262, 16.967], [7.329, 3.427, 22.489], [3.341, 6.902, 20.915], [6.646, 3.793, 18.943], [3.398, 0.099, 18.789], [10.0, 8.672, 21.406], [3.335, 10.426, 20.918], [3.336, 3.413, 20.909], [3.374, 5.16, 22.869], [10.001, 1.674, 21.401], [0.934, 1.675, 22.931], [0.931, 5.175, 22.927], [7.332, 10.424, 22.497], [3.18, 6.848, 18.768], [9.965, 5.554, 19.229], [0.613, 3.424, 21.11], [2.085, 10.42, 22.506], [6.185, 8.67, 22.921], [0.614, 10.422, 21.123], [0.524, 1.32, 17.597], [0.838, 3.349, 14.943], [6.18, 5.173, 22.918], [1.733, 7.1, 17.436], [8.621, 5.181, 22.86], [0.581, 5.286, 17.581], [5.798, 5.782, 16.094], [6.242, 3.751, 17.015], [4.41, 5.93, 14.747], [2.084, 6.916, 22.5], [2.76, 6.774, 15.539], [9.728, 8.761, 19.331], [4.744, 1.674, 21.399], [4.82, 4.764, 19.273], [6.182, 1.68, 22.922], [3.777, 2.953, 16.874], [1.551, 3.241, 13.079], [4.752, 8.668, 21.396], [5.352, 2.01, 15.947], [5.86, 10.423, 21.112], [7.167, 8.505, 11.535], [2.084, 3.42, 22.498], [5.866, 6.919, 21.098], [7.447, 9.062, 18.425], [2.663, 3.51, 10.47], [0.863, 7.208, 14.677], [0.278, 3.299, 17.113], [2.151, 5.0, 18.862], [2.243, 10.461, 11.789], [4.029, 1.154, 14.625], [8.171, 3.81, 14.273], [9.912, 4.857, 14.614], [1.355, 1.376, 15.559], [2.89, 0.082, 15.661], [8.42, 0.072, 18.832], [6.567, 3.013, 14.491], [9.286, 2.52, 14.821], [9.592, 6.911, 14.832], [9.943, 1.307, 19.325]]}, "structure_after_r2SCAN": {"cell_angstrom": [10.5, 10.5, 28.0], "elements": "Si Si Si O Si O Si O O O O Si Si Si Si O O Si O Si Si O O Si O Si O O Si O O Si O Si O Si Si O Si Si Si O O O O O O O O Si O O O O Si O O O O O O O O O O O O O O O O O O Hf Hf O O O O O O O O O Hf O O O O O O O O Hf O O O Hf O Hf O O Hf O Hf Hf Hf O O O Hf O O Hf Hf O O Hf O O Hf Hf O O O Hf Hf O O Hf Hf O Hf O O O O Hf Hf O O Hf O O O O O O O O W O O Ta W O O Ta O", "tags": "101111000111011101011101101001101000010001110000010101001001000001010111211112112111222122212111221211221122222222112222112121111211212112121221111111111111111", "positions_angstrom": [[2.878, 6.828, 11.24], [4.583, 10.281, 5.988], [5.583, 6.028, 10.922], [10.178, 10.006, 11.749], [6.489, 9.836, 12.276], [8.328, 3.842, 9.946], [7.96, 3.932, 8.374], [3.571, 0.845, 5.231], [2.392, 4.998, 7.493], [7.444, 1.766, 18.759], [5.83, 6.81, 9.53], [8.087, 7.268, 11.636], [2.43, 1.911, 5.747], [1.129, 9.425, 11.202], [4.31, 3.172, 10.28], [3.206, 0.54, 9.696], [4.439, 0.126, 7.591], [1.733, 4.113, 11.594], [9.932, 1.533, 7.247], [9.357, 3.567, 11.14], [9.066, 0.595, 11.211], [4.434, 6.86, 11.713], [4.771, 2.489, 8.769], [3.727, 0.515, 11.246], [5.203, 4.459, 10.646], [3.667, 1.329, 8.393], [3.038, 6.554, 9.644], [2.744, 3.464, 5.319], [8.448, 7.494, 6.545], [7.593, 0.499, 11.888], [9.016, 7.171, 12.944], [3.612, 7.319, 6.276], [2.215, 5.59, 12.019], [7.721, 10.218, 5.807], [0.664, 5.128, 5.627], [2.115, 6.365, 8.324], [6.062, 6.389, 8.014], [9.65, 2.053, 11.572], [2.249, 4.91, 5.868], [8.604, 1.15, 8.1], [9.87, 1.815, 5.643], [0.264, 4.274, 10.909], [0.6, 8.932, 9.697], [9.075, 7.231, 10.352], [9.361, 3.34, 5.306], [0.924, 1.578, 5.178], [7.606, 2.42, 7.916], [9.434, 7.773, 7.823], [8.337, 8.736, 5.505], [10.174, 7.64, 9.235], [4.711, 6.505, 7.154], [4.383, 2.006, 11.431], [7.852, 10.403, 7.42], [4.974, 10.059, 11.67], [9.651, 4.77, 6.049], [9.295, 4.494, 7.622], [0.642, 6.375, 8.968], [6.132, 10.405, 5.462], [3.072, 6.178, 5.219], [2.138, 1.93, 18.791], [4.128, 8.732, 5.689], [7.008, 7.414, 7.239], [8.808, 6.131, 5.715], [6.715, 4.896, 8.004], [2.352, 7.602, 7.285], [6.448, 9.619, 13.864], [8.712, 0.802, 5.064], [1.935, 8.075, 11.662], [2.51, 1.845, 7.375], [8.95, 0.65, 9.591], [7.001, 6.052, 11.69], [8.571, 4.172, 12.447], [8.657, 1.912, 22.707], [8.707, 7.288, 18.546], [7.264, 9.526, 15.66], [9.63, 6.77, 16.758], [6.861, 0.928, 16.081], [8.626, 3.662, 20.753], [2.002, 10.407, 17.312], [4.718, 2.002, 19.134], [0.972, 8.898, 22.781], [6.658, 7.729, 16.219], [3.097, 9.023, 14.983], [4.321, 6.654, 16.996], [4.781, 5.4, 21.237], [8.66, 8.904, 22.717], [8.624, 10.651, 20.761], [9.033, 8.864, 15.121], [5.901, 3.653, 20.941], [3.411, 1.904, 22.719], [8.629, 7.162, 20.751], [1.951, 5.145, 15.662], [0.656, 7.156, 20.952], [3.346, 3.536, 18.559], [7.764, 5.624, 14.956], [7.394, 5.736, 18.601], [3.412, 8.895, 22.707], [7.37, 7.153, 22.333], [9.387, 0.441, 17.083], [10.037, 5.408, 21.238], [4.128, 8.894, 19.053], [4.418, 0.456, 16.817], [7.365, 3.658, 22.333], [3.377, 7.134, 20.759], [6.678, 3.975, 18.818], [3.52, 0.309, 18.63], [10.037, 8.903, 21.25], [3.371, 10.657, 20.762], [3.372, 3.644, 20.753], [3.41, 5.391, 22.713], [10.037, 1.906, 21.245], [0.97, 1.906, 22.775], [0.967, 5.406, 22.771], [7.368, 10.655, 22.341], [3.341, 7.026, 18.609], [10.04, 5.801, 19.074], [0.649, 3.656, 20.955], [2.121, 10.651, 22.35], [6.221, 8.901, 22.765], [0.65, 10.653, 20.967], [0.645, 1.514, 17.464], [0.988, 3.55, 14.866], [6.216, 5.404, 22.762], [1.879, 7.315, 17.301], [8.657, 5.412, 22.704], [0.695, 5.527, 17.444], [5.914, 5.957, 15.924], [6.276, 3.956, 16.889], [4.54, 6.17, 14.576], [2.12, 7.147, 22.344], [2.882, 6.979, 15.396], [9.714, 8.998, 19.171], [4.78, 1.905, 21.243], [4.85, 5.017, 19.117], [6.218, 1.91, 22.766], [3.807, 3.109, 16.716], [1.613, 3.312, 12.99], [4.788, 8.899, 21.24], [5.446, 2.216, 15.797], [5.896, 10.654, 20.956], [7.154, 8.571, 11.525], [2.121, 3.652, 22.342], [5.902, 7.15, 20.942], [7.486, 9.36, 18.134], [2.719, 3.575, 10.395], [0.955, 7.394, 14.573], [0.468, 3.509, 17.029], [2.232, 5.23, 18.726], [2.242, 10.528, 11.793], [4.138, 1.348, 14.468], [8.33, 3.994, 14.222], [10.062, 5.039, 14.572], [1.454, 1.555, 15.441], [2.997, 0.284, 15.512], [8.498, 0.309, 18.662], [6.696, 3.244, 14.387], [9.423, 2.705, 14.803], [9.678, 7.127, 14.742], [10.02, 1.517, 19.17]]}, "run_times": ["melt and quench of 2 cells with the learned potential PET-MAD, 64 runs (159 atoms): 2,509 to 5,052 s each on 4 vCPUs (AMD EPYC, Intel Xeon).", "r²SCAN relaxation, 128 runs (159 atoms): 104 to 680 s each on 16 vCPUs (AMD EPYC, Intel Xeon).", "HSE06 single point, 4 runs (159 atoms): 399 to 726 s each on 16 vCPUs (AMD EPYC)."]}